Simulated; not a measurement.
{"formula": "BaCdCl4", "space_group": "P4/nbm", "property": "orbital make-up of the electronic states", "method": {"name": "r²SCAN+rVV10, with Löwdin's projections of the states", "program": "our DFT code", "known_error": "In our tests on 61 crystals, our DFT code and VASP agreed within 0.05 eV on a centre and 1 point on a share nine times in ten, but another choice of orbitals often changes a share by 10 to 60% of itself, and typically moves a centre by 0.1 eV, or by 0.3 for an early metal's d and 0.7 for a metal's p."}, "notes": ["Our DFT code projects the states on free atoms' orbitals, made orthogonal by Löwdin's method, and our own script averages over energy, so counts and shares are approximate.", "A shell's centre is the mean energy of the middle 80% of its filled states, over all its element's atoms, and its marks are the means around their 10% and 90% points. Its count includes its share of the bonds, so a formally empty shell has one too.", "In our tests against measurement (in arXiv:1505.05245 and arXiv:2007.11150), r²SCAN put the d states of Zn and Cd 1.6 to 3.2 eV too high.", "Energies are from the valence-band top, and states are counted down to −17 eV. A shell may have gaps between its marks, so its centre is a mean and needn't be a level. Weight in a distant band can pull a mark far out, and the centre too.", "The shares of the highest filled and the lowest empty state are means over any states that are degenerate with them. Those within 0.3 eV can differ, since a flatter band nearby can outweigh that state.", "The empty d shell of Ba is projected on for the shares, and not for the counts.", "The d shell of Ba is wide enough to take in part of the neighbours' states, so its weight in the filled states can be too high.", "These states are calculated without spin–orbit coupling, which would split Ba 5p.", "The remaining notes are on the crystal's structure and ground state.", "The gap of a halide in r²SCAN+rVV10 is typically 25 to 35% too narrow, by our tests."], "caution": "Some of these results are doubtful; see the notes after them.", "structure": {"origin_choice": 2, "cell": {"a": 7.247, "c": 6.629}, "sites": [["Ba", "2a", 0.25, 0.25, 0], ["Cd", "2d", 0.75, 0.25, 0.5], ["Cl", "8m", 0.0648, 0.9352, 0.2545]], "relaxed_in": "r²SCAN+rVV10", "starting_structure": "a calculated one from the Alexandria database"}, "values": {"filled_shells": {"Ba 5p": {"electrons_per_atom": 6.0, "centre_eV": -10.24, "lower_mark_eV": -10.6, "upper_mark_eV": -10.1}, "Cd 4d": {"electrons_per_atom": 10.0, "centre_eV": -6.3, "lower_mark_eV": -6.4, "upper_mark_eV": -5.8}, "Cl 3p": {"electrons_per_atom": 5.7, "centre_eV": -1.02, "lower_mark_eV": -2.4, "upper_mark_eV": -0.2}}, "shares_within_0.3_eV_of_the_valence_band_top_percent": {"Cl 3p": 97, "Cd 4d": 1, "Ba 5d": 1, "the rest": 1}, "shares_within_0.3_eV_of_the_conduction_band_bottom_percent": {"Cl 3p": 14, "Ba 5d": 4, "the rest": 82}, "shares_of_the_highest_filled_state_percent": {"Cl 3p": 99, "Cd 4d": 1, "the rest": 1}, "shares_of_the_lowest_empty_state_percent": {"Cl 3p": 11, "Ba 5d": 2, "the rest": 87}}, "ground_state": {"method": "r²SCAN+rVV10", "program": "our DFT code", "energy_above_hull_meV_per_atom": 32, "magnetic_order": "none"}, "notes_on_the_results": {"notes": ["The highest energy at which Ba 5p holds most of the states is −10.08 eV, and the next band begins 3.60 eV above that.", "The rest of the states lies in shells that aren't named, such as most elements' outer s, or in no orbital, as between the atoms. At the conduction-band bottom it is so large that the named shells are a poor description. Most metals' empty p shells aren't projected on, so their neighbours' counts and shares take in part of that weight."]}, "run_times": {"this_property": ["Our DFT code, r²SCAN+rVV10 single point with density of states, 2 runs (12 atoms, 4×4×4 k-mesh, 576-point k-mesh for the density of states): 26 to 34 s each on 16 vCPUs (Intel Xeon).", "Of these, the runs added for the analysis of the shells (methods run: r²SCAN+rVV10) used 9.1 vCPU-minutes.", "Of these, the runs added for the analysis of the band edges (methods run: r²SCAN+rVV10) used 6.9 vCPU-minutes.", "A calculation may also rest on runs that weren't added for it."]}}